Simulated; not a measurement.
{"title": "Selective deposition: the packing of a layer of BuSH [butanethiol] on amorphous Si₃N₄ with 4.3 F and 4.3 NH per nm²", "series": [{"series": "Selective deposition: a layer of BuSH [butanethiol] on each surface", "what_changes": "the surface"}, {"series": "Selective deposition: a layer of each inhibitor on amorphous Si₃N₄ with 4.3 F and 4.3 NH per nm²", "what_changes": "the inhibitor"}], "layer": "a layer of C₄H₉S and H from BuSH, held by S–Si bonds, in which each molecule has opened one of the face's own bonds", "equation": "BuSH → C₄H₉S* + H*", "notation": "A star marks what is bound to the surface. The bonds to the face that are named or listed are only those of each molecule's largest fragment.", "method": {"slab": "The slab was cut from a glass that learned NEP potentials quenched from the melt, and that r²SCAN+rVV10 relaxed to zero stress. Its lower part is held, and the cut bonds there are capped with H. The learned PET-MAD-S 1.6 annealed both the glass and the slab's top, and r²SCAN+rVV10 then chose among several forms. For this record DFT relaxed all but the 39 held atoms of the slab's 95 (Si₃₁N₄₁H₁₈F₅), in a periodic cell of 10.73 by 10.87 Å at 87° (1.16 nm²) that is 30 Å high.", "dft": "Plane-wave PAW DFT, with a cutoff of 570 eV (around which the plane waves fade out), the Γ point alone, Gaussian smearing of 0.01 eV and a dipole correction. Each gas is one molecule in a box, at the same cutoff. Structures were converged on r²SCAN+rVV10's own forces, nearly always to 0.04 eV/Å, and to 0.1 unless a doubt says otherwise, by our optimiser, in which a learned potential only chooses the next point. Each energy is then a single point with a search for lower electronic states, magnetic ones included. The values in HSE06-D3(BJ), optB88-vdW, rev-vdW-DF2 and ωB97M-V are such single points on r²SCAN+rVV10's structures, and not those methods' own minima or saddles.", "form": "Its form is the product of a first reaction on the clean face: scission of its S–H bond. Each molecule adds across a bond of the face's, which opens. The first takes the best of those, which may be a strained one.", "search": "Molecules were added one at a time, from 261 starts in all, which the potential PET-MAD (PET-MAD-S 1.6, learned from r²SCAN without spin), with D3(BJ) added, relaxed and ranked. In that search each took the lowest site that was left, and the earlier ones kept theirs, though DFT may have preferred other sites at each coverage. The best were also annealed from 450 K with a second learned potential. At each listed coverage DFT took a few steps from the best few of each search, and relaxed the lowest. A lower packing may exist."}, "known_errors": ["This method's transition states missed our check against measurements: r²SCAN+rVV10 put 18 of 19, mostly of small molecules on silicon and metals, lower against the gas than experiments do, and was off by 0.38 eV on average (76% of their mean size, or 3.7 decades in a rate at 250 °C), and rev-vdW-DF2 by 0.30 eV (59%). A second check judged r²SCAN+rVV10's mean errors by pass marks that we fixed beforehand. Its measurements are mostly of small molecules, and its desorptions mostly of weakly bound ones, near 200 K. The 55 free-energy barriers to desorption from metals were 22% off, mostly too high, which passes, but is no better than guessing one value for all (rev-vdW-DF2 was 30% off, mostly too low, and misses). Without Au and Ag r²SCAN+rVV10's error is 32%, which would miss. The 31 on bare oxides and graphite were 18% off, which passes (rev-vdW-DF2 was 29% off, and misses). The 20 prefactors of desorption were 1.5 decades off, mostly too high, which only just passes, but is no better than guessing one value for all. The 16 free-energy barriers to a first reaction on metals were 26% off, mostly too low, which misses (rev-vdW-DF2 was 26% off, mostly too low, and misses). The 14 free-energy barriers to a layer's decomposition on metals were 51% off, mostly too high, which misses, and is no better than guessing one value for all (rev-vdW-DF2 was 50% off, and misses). The worst was four times too high, in a perfect layer that left its fragments no free site, and 3 more layers gave no value. The 10 chances that a precursor reacts at a collision were 4.2 decades off, too high in 8, which misses, and is no better than guessing one value for all (rev-vdW-DF2 was 4.0 decades off, too high in 8, and misses). About half of those references are our estimates from the dose that saturates a face, whereas the calculation is for its best site. The 12 chances that H₂ or CH₄ reacts at a collision with a metal were 1.6 decades off, too high in 12, which passes (rev-vdW-DF2 was 1.0 decades off, too high in 10, and passes). The 43 full layers' densities were 27% off, which misses. On metals the outcome was right for 42 of 43 molecules that react on heating, and 18 of 27 that leave whole, which misses. Another 5 of its slowest cases hadn't ended. No rate was checked for a precursor of Mo, Ru or Hf, on a native oxide, or for any precursor on a layer.", "Of 30 random early layers that were searched again, twice as hard and from another seed, 28 (nine on conductors) were compared in r²SCAN+rVV10, as the other two had since been given another form. The full layer's count changed in 10 (36%), by one molecule in seven and by two in three, so its density is rough. At the same coverage the mean energy of adding moved by 0.05 eV on average (4% of its mean size), either way. The first molecule's moved by over 0.1 eV in five, and by 0.69 eV (32%) at most.", "This is one patch of 1.2 nm² of one glass, whose sites differ from each other and from other patches'. Its top has tetrahedra that share an edge, which may be unusually reactive.", "Every molecule takes one form, that of the first on the clean face, and counts only if it lies about as close to the face as that. Later reactions, such as further bonds to the face or cross-links, are left out, as are the barriers to adding each molecule. The cell holds a whole number of molecules, so the density comes in steps of 0.86 per nm². A real layer has disorder and gaps that so small a cell can't show.", "Energies are electronic ones, extrapolated to no smearing, with no zero-point, thermal or entropy terms and no spin–orbit coupling. They hold for this slab and coverage, and the slab's size wasn't varied for this case.", "These are calculated steps on ideal slabs, and no forecast of whether or where a film grows, even where the methods agree. A rule that we built on such steps called 22 of 50 published cases of selective deposition rightly (44%), where always saying “no selectivity” gets 25.", "The fluorinated Si₃N₄ slab isn't in its lowest form. The values here count from the slab as it was prepared, unless they say otherwise."], "doubts": ["Some of these results are doubtful; see the notes after them."], "coverages": {"about": "An energy of adding is the equation's, for each molecule that was added since the row before, and is negative where that is favourable. Heights are those of each molecule's top atom above the clean face's four highest heavy atoms. The hidden share and the widest opening (a circle's diameter) are of the molecules' van der Waals spheres, seen from straight above. The spacing is the mean distance to the nearest molecule's foot. Charges are Bader's, for each molecule's largest fragment. All but the energies are r²SCAN+rVV10's.", "in_order": [{"molecules": 0, "per_nm2": 0.0, "protons_on_the_face": {"N–H": 5}, "dipole_e_Å": -0.63, "levels_from_the_vacuum_eV": {"highest_filled": -6.24, "lowest_empty": -2.17}}, {"molecules": 1, "per_nm2": 0.9, "energy_of_adding_eV": {"r²SCAN+rVV10": -1.67, "rev-vdW-DF2": -1.41, "optB88-vdW": -1.62, "HSE06-D3(BJ)": -1.76, "ωB97M-V": -1.66}, "bonds_to_the_face": {"S–Si": {"for_each_molecule": 1.0, "mean_Å": 2.1}}, "heights_Å": [3.7], "spacing_Å": 10.7, "hidden_share": 0.31, "widest_opening_Å": 7.5, "charge_e": -0.69, "protons_on_the_face": {"N–H": 6}, "dipole_e_Å": -0.42, "levels_from_the_vacuum_eV": {"highest_filled": -5.94, "lowest_empty": -1.57}}, {"molecules": 2, "per_nm2": 1.7, "is": "the full layer", "bonds_to_the_face": {"S–Si": {"for_each_molecule": 1.0, "mean_Å": 2.11}}, "heights_Å": [3.8, 5.9], "spacing_Å": 4.0, "hidden_share": 0.54, "widest_opening_Å": 4.5, "charge_e": -0.69, "protons_on_the_face": {"N–H": 7}, "dipole_e_Å": -0.23, "levels_from_the_vacuum_eV": {"highest_filled": -5.64, "lowest_empty": -1.24}}, {"molecules": 3, "per_nm2": 2.6, "is": "one more than the full layer", "bonds_to_the_face": {"S–Si": {"for_each_molecule": 1.0, "mean_Å": 2.13}}, "heights_Å": [5.2, 5.3, 6.2], "spacing_Å": 3.5, "hidden_share": 0.76, "widest_opening_Å": 4.0, "charge_e": -0.69, "protons_on_the_face": {"N–H": 8}, "dipole_e_Å": -0.06, "levels_from_the_vacuum_eV": {"highest_filled": -5.32, "lowest_empty": -1.13}}]}, "full_layer": {"criterion": "By our own criterion the layer is full once further molecules would each gain over 1.1 eV less than the first, on average. That includes 0.6 eV, as its first molecule lies deeper than in the separate calculation on the clean face. The rest is the least limit that we use.", "molecules": 2, "per_nm2": 1.7, "count_by_each_method_among_the_listed_coverages": {"r²SCAN+rVV10": 2, "rev-vdW-DF2": 2, "optB88-vdW": 2, "HSE06-D3(BJ)": 2, "ωB97M-V": 2}}, "values": [{"quantity": "the energy of adding the first molecule", "eV": {"r²SCAN+rVV10": -1.67, "rev-vdW-DF2": -1.41, "optB88-vdW": -1.62, "HSE06-D3(BJ)": -1.76, "ωB97M-V": -1.66}, "agreement": "The slab's 5 methods with dispersion agree on the sign, and span 0.35 eV, or 21% of r²SCAN+rVV10's value."}, {"quantity": "the mean energy of adding a molecule, up to the full layer", "eV": {"r²SCAN+rVV10": -1.39, "rev-vdW-DF2": -1.23, "optB88-vdW": -1.4, "HSE06-D3(BJ)": -1.48, "ωB97M-V": -1.39}, "agreement": "The slab's 5 methods with dispersion agree on the sign, and span 0.25 eV, or 18% of r²SCAN+rVV10's value."}], "structure": {"about": "The full layer as r²SCAN+rVV10 relaxed it, in Å, without the hydrogens on carbon. The vacuum lies along +z.", "cell_in_the_plane": [[10.73, 0.0], [0.59, 10.85]], "molecules": ["C 4.91 4.69 15.75; C 5.52 3.60 16.62; C 4.52 2.53 17.03; C 4.06 1.62 15.89; S 5.36 0.40 15.39; H 7.34 2.62 12.06", "C 1.16 6.85 19.20; C 2.23 7.44 18.30; C 1.74 8.63 17.50; C 2.79 9.26 16.60; S 3.42 8.11 15.31; H 1.85 9.64 11.44"], "atoms_of_the_face_that_they_are_bonded_to": "N 8.07 2.57 11.36; N 0.85 9.67 11.30; Si 5.83 1.14 13.48; Si 2.41 8.90 13.63"}, "notes_on_the_results": {"doubts": ["By r²SCAN+rVV10 this form wouldn't be taken up in 100 s at 100 Pa and then stay for a second, between 100 and 300 °C, so the layer may not form.", "Its first molecule's energy is -1.67 eV in r²SCAN+rVV10, where the separate calculation of its reactions on the clean face gave -0.65, at another site or in another pose or cell."]}, "run_times": ["search for a layer's packing with the learned potential PET-MAD and D3(BJ), 4 runs (110 to 155 atoms): 404 to 579 s each on 32 vCPUs (Intel Xeon).", "r²SCAN+rVV10 relaxation, with the learned potential PET-MAD choosing the steps, 3 runs (95 to 110 atoms): 19 to 143 s each on 16 vCPUs (AMD EPYC).", "r²SCAN+rVV10 single point, with a search for lower electronic states, 6 runs (95 to 140 atoms): 117 to 162 s each on 16 vCPUs (Intel Xeon).", "anneals by molecular dynamics, and relaxations with a learned potential, and not DFT, 3 runs (110 to 140 atoms): 123 to 208 s each on one shared H100.", "r²SCAN+rVV10 start of a relaxation, with the learned potential PET-MAD choosing the steps, 15 runs (110 to 140 atoms): 28 to 126 s each on 16 vCPUs (AMD EPYC, Intel Xeon).", "r²SCAN+rVV10 relaxation of a molecule in the DFT code, with the learned potential PET-MAD choosing the steps (15 atoms): 27 s on 8 vCPUs (AMD EPYC).", "r²SCAN+rVV10 single point of a molecule in the DFT code, with a search for lower electronic states (15 atoms): 96 s on 8 vCPUs (Intel Xeon).", "search for a layer's weakest molecule with the learned potential PET-MAD and D3(BJ) (125 atoms): 142 s on 16 vCPUs (AMD EPYC).", "rev-vdW-DF2 single point, with a search for lower electronic states, 4 runs (95 to 140 atoms): 33 to 106 s each on 16 vCPUs (AMD EPYC, Intel Xeon).", "optB88-vdW single point, with a search for lower electronic states, 4 runs (95 to 140 atoms): 34 to 48 s each on 16 vCPUs (AMD EPYC).", "HSE06-D3(BJ) single point, with a search for lower electronic states, 4 runs (95 to 140 atoms): 150 to 248 s each on 16 vCPUs (AMD EPYC, Intel Xeon).", "ωB97M-V single point, with a search for lower electronic states, 4 runs (95 to 140 atoms): 326 to 583 s each on 16 vCPUs (AMD EPYC).", "rev-vdW-DF2 single point of a molecule in the DFT code, with a search for lower electronic states (15 atoms): 21 s on 8 vCPUs (AMD EPYC).", "optB88-vdW single point of a molecule in the DFT code, with a search for lower electronic states (15 atoms): 22 s on 8 vCPUs (AMD EPYC).", "HSE06-D3(BJ) single point of a molecule in the DFT code, with a search for lower electronic states (15 atoms): 72 s on 8 vCPUs (Intel Xeon).", "ωB97M-V single point of a molecule in the DFT code, with a search for lower electronic states (15 atoms): 198 s on 8 vCPUs (Intel Xeon)."]}